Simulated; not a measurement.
{"material": "amorphous ZnSnO₃", "defect": "interstitial Cl", "method": "These results are calculated by density functional theory, in the hybrid HSE06 unless a key names another functional. The film is modelled by 6 periodic cells, with no surface, which were chosen from 8 for a low energy and a wide gap. First the learned potential PET-MAD-S 1.6 quenched them from the melt at about 60 K/ps, with springs to keep hot anions from pairing. r²SCAN then aged each by keeping whichever of over 100 local disturbances lowered it, and r²SCAN+rVV10 relaxed it to zero stress. Plain r²SCAN then relaxed its atoms once more. Each site is a random hollow of a cell. The film only relaxes about the defect, and isn't melted or annealed with it, so an impurity that was there during growth may be bonded otherwise. The search can move the defect by a bond or more, and to another place at each charge. Our plane-wave PAW DFT code relaxed each charge at fixed volume and spin, first in r²SCAN (500 eV) from distorted starts and from the neighbouring charges' structures, and then in HSE06 (450 eV) from the best of those, at the k-point (¼, ¼, ¼), with Γ too for the band edges. Spin–orbit coupling and zero-point motion are left out. Charged cells have Kumagai and Oba's correction, and vertical levels that of Gake et al., both in our own code, with the film's dielectric constants from perturbation theory in r²SCAN, at Γ in one to three of its cells.", "known_error": "In our tests, mostly on vacancies, H and main-group guests in oxides and nitrides, a site's thermodynamic level in HSE06 moved by 0.05 eV in VASP at the same structures (root mean square), by 0.2 in a cell four times as large, and by 0.2 with 60% more starts, which moved a mean of six sites by 0.1. Most hardly moved, and a few by 1 eV or more. Those starts moved HSE06's vertical levels by 0.4 eV, and formation energies in both HSE06 and r²SCAN by 0.2, apart from two sites in Si₃N₄. Where we compared them, HSE06's gaps of such cells lay from about 1.5 eV under measured ones (SiO₂ and AlN) to about 1 over (Nb₂O₅), so whether a level near an edge is in a real film's gap isn't settled.", "check_against_measurements": "In HSE06, eleven vertical levels in amorphous oxides were 0.9 eV from measured absorption, photoemission and detrapping energies (root mean square), which misses our bar of 0.6, though an absorption also has the attraction that these leave out. The error in a change was 1.2 eV, against 2.1 for predicting none. HSE06's thermodynamic levels in two silicate glasses failed against redox potentials in melts: under 80% of pairs were in order, and changes were worse than predicting none. A melt compensates each charge and these cells don't, and the errors follow the defect's charge, by about 1 eV for each unit.", "definitions": "A level is the Fermi level at which two relaxed charges are equal in energy, whatever barrier lies between them. A vertical level keeps the atoms of its first charge, and has no attraction between electron and hole. Each method's edges are its own highest filled and lowest empty levels of the same cell with nothing added. They can be tail states, and they and the film's own traps can lie on the miscoordinated atoms that a fast quench leaves. U is the level at which a charge gains an electron less that at which it loses one. It is given only at sites where every carrier is on or beside the defect, so its mean needn't be the difference of the mean levels. A carrier counts as spread if under about half of it lies in a sphere of 15 atoms' volume. So small a cell can't hold a shallow, hydrogen-like state. A state with no unpaired electron is spin-restricted. Each method has its own state of each charge, which is the lowest that it found, except that one with a spread carrier has to be 0.7 eV lower to count, and one with a carrier trapped elsewhere 0.5 eV. Charges that weren't tried can be lower, as the film itself can trap further carriers. A bond is any contact within 0.45 Å of the covalent radii's sum that no third atom bridges at over 80°. Formation energies have the Fermi level at the method's own valence edge, and exchange atoms with Cl₂ molecules. They leave out what the glass itself gained, where undoing the defect shows a gain. An atom's spin or share is that in its Voronoi cell.", "charges_tried": ["+1", "0", "−1"], "site": "4 of 6", "place_angstrom": [9.5, 3.88, 9.48], "the_host_cells_atoms_by_number_of_bonds_in_r2scan": {"O": {"2": 1, "3": 41, "4": 21}, "Sn": {"5": 6, "6": 15}, "Zn": {"3": 2, "4": 13, "5": 5, "6": 1}}, "structure_before_relaxing_made_from_the_r2scan_host": {"lattice_angstrom": [[10.878, 0.006, -0.156], [0.005, 10.866, -0.196], [-0.155, -0.196, 11.021]], "positions_angstrom": {"O1": [0.79, 6.66, 10.83], "O2": [1.73, 5.79, 3.19], "O3": [7.21, 0.14, 10.57], "O4": [5.81, 7.88, 1.13], "O5": [3.27, 4.72, 0.95], "O6": [8.1, 3.41, 1.06], "O7": [7.41, 4.2, 3.84], "O8": [0.83, 9.95, 6.44], "O9": [6.06, 5.36, 0.5], "O10": [10.7, 8.04, 2.7], "O11": [5.82, 1.5, 4.81], "O12": [10.4, 9.46, -0.04], "O13": [7.5, 3.48, 9.47], "O14": [6.75, 4.44, 6.76], "O15": [9.87, 5.52, 4.72], "O16": [2.96, 7.8, 2.01], "O17": [8.99, 9.56, 7.73], "O18": [9.81, 4.6, 7.81], "O19": [7.84, 8.43, 10.53], "O20": [10.19, 10.76, 4.23], "O21": [3.3, 8.38, 7.54], "O22": [1.54, 9.89, 9.2], "O23": [3.86, 0.44, 8.86], "O24": [8.97, 5.85, 9.97], "O25": [3.76, -0.02, 6.11], "O26": [9.73, 0.83, 9.32], "O27": [2.49, 2.2, 0.4], "O28": [3.95, 6.12, 5.53], "O29": [7.35, 7.23, 4.54], "O30": [10.14, 4.3, 2.32], "O31": [4.91, 6.12, 2.88], "O32": [1.84, 1.92, 5.36], "O33": [6.5, 1.12, 7.86], "O34": [8.63, 6.58, 1.6], "O35": [1.5, 3.01, 2.9], "O36": [5.41, 2.82, 1.73], "O37": [4.01, 3.56, 3.97], "O38": [3.8, 2.98, 6.84], "O39": [7.75, 9.29, 2.17], "O40": [5.23, 10.65, 1.62], "O41": [3.5, 1.09, 3.16], "O42": [1.72, 4.1, 8.83], "O43": [4.67, 3.0, 9.84], "O44": [4.52, 8.79, 3.88], "O45": [7.25, 10.03, 5.17], "O46": [1.22, 1.34, 7.93], "O47": [6.4, 6.35, 9.11], "O48": [6.02, 8.67, 7.16], "O49": [8.35, 6.66, 7.02], "O50": [9.0, 1.54, 6.76], "O51": [5.23, 9.17, 9.79], "O52": [10.28, 2.73, 4.35], "O53": [3.89, 5.8, 8.02], "O54": [3.52, 7.13, 10.26], "O55": [10.76, 1.19, 1.8], "O56": [1.66, 10.2, 3.4], "O57": [9.75, 8.15, 5.33], "O58": [1.45, 4.71, 5.99], "O59": [1.88, 7.72, 5.15], "O60": [2.55, 10.08, 0.68], "O61": [0.76, 6.72, 7.92], "O62": [7.9, 1.26, 2.95], "O63": [10.71, 3.93, 10.73], "Sn64": [6.34, 3.48, 0.01], "Sn65": [9.3, 4.96, 0.64], "Sn66": [7.91, 8.45, 6.25], "Sn67": [0.55, 4.47, 4.11], "Sn68": [7.85, 5.16, 8.32], "Sn69": [3.32, 6.93, 3.86], "Sn70": [8.88, 9.98, 9.74], "Sn71": [2.45, 6.61, 6.84], "Sn72": [6.51, 9.68, 0.46], "Sn73": [4.84, 7.52, 8.68], "Sn74": [3.37, 2.98, 2.11], "Sn75": [4.36, 6.45, 0.9], "Sn76": [10.35, 0.28, 7.44], "Sn77": [3.89, 1.79, 5.08], "Sn78": [1.74, 3.07, 7.1], "Sn79": [3.5, 9.91, 2.43], "Sn80": [8.72, 3.0, 3.04], "Sn81": [0.16, 5.34, 9.41], "Sn82": [0.42, 9.03, 4.6], "Sn83": [2.56, 10.3, 7.49], "Sn84": [0.66, 1.23, 3.84], "Zn85": [7.7, 5.4, 5.32], "Zn86": [4.86, 2.05, 8.22], "Zn87": [1.83, 8.23, 10.15], "Zn88": [8.21, 1.94, 8.58], "Zn89": [8.4, 10.45, 3.55], "Zn90": [10.22, 6.28, 6.47], "Zn91": [2.9, 3.63, 10.24], "Zn92": [9.32, 8.44, 1.23], "Zn93": [9.17, 6.95, 3.56], "Zn94": [4.89, 4.78, 6.7], "Zn95": [0.6, 2.69, 0.96], "Zn96": [7.25, 1.08, 6.02], "Zn97": [5.64, 4.38, 3.31], "Zn98": [5.23, 9.6, 5.56], "Zn99": [7.25, 6.86, -0.06], "Zn100": [0.74, 10.53, 1.01], "Zn101": [2.76, 0.31, 10.47], "Zn102": [5.98, 1.25, 2.86], "Zn103": [1.1, 6.97, 1.72], "Zn104": [6.34, 7.88, 3.04], "Zn105": [5.85, 10.46, 8.57], "Cl106": [9.5, 3.88, 9.48]}}, "gap_in_hse06_ev": 2.5, "gap_in_r2scan_ev": 1.29, "levels": [{"charges": "+1/0", "above_valence_edge_in_hse06_ev": 2.34, "below_conduction_edge_in_hse06_ev": 0.16, "above_valence_edge_in_r2scan_ev": 1.28, "notes_on_hse06": ["Here a carrier lies mainly on the film's atoms beyond the defect's first neighbours at charge 0, in a trap that the film has anyway or that the defect made."]}, {"charges": "0/−1", "above_valence_edge_in_hse06_ev": 1.5, "below_conduction_edge_in_hse06_ev": 1.0, "above_valence_edge_in_r2scan_ev": 0.69, "notes_on_hse06": ["Here a carrier lies mainly on the film's atoms beyond the defect's first neighbours at charge 0, in a trap that the film has anyway or that the defect made."]}, {"charges": "+1/−1", "above_valence_edge_in_hse06_ev": 1.92, "below_conduction_edge_in_hse06_ev": 0.58, "above_valence_edge_in_r2scan_ev": 0.99}], "states_in_hse06": [{"charge": "+1", "unpaired_electrons": 0, "carriers": "on or beside the defect", "lowest_of_the_charges_tried_at_fermi_levels": "below 1.92 eV", "formation_energy_in_hse06_ev": -1.15, "formation_energy_in_r2scan_ev": -0.54, "correction_included_in_hse06_ev": 0.27, "bonds_of_the_added_Cl": "O at 1.73, O at 2.11 Å", "new_bonds_between_anions": ["O50–Cl106 at 1.73 Å"], "unpaired_electrons_tried_in_either_method": [0, 2], "starts": {"HSE06": 1, "r²SCAN": 29}, "largest_force_ev_per_angstrom": 0.007, "relaxed_positions_of_atoms_that_moved_over_0.15_angstrom": {"O8": [0.96, 9.99, 6.31], "O17": [9.11, 9.45, 7.83], "O20": [10.23, 10.69, 4.04], "O22": [1.34, 9.88, 8.98], "O46": [1.4, 1.28, 7.96], "O50": [9.33, 1.12, 6.6], "O56": [1.66, 10.18, 3.25], "Sn70": [8.94, 9.86, 9.81], "Sn76": [10.66, -0.02, 7.76], "Zn88": [8.07, 1.73, 9.14], "Zn100": [0.75, 10.45, 1.16], "Zn105": [5.9, 10.35, 8.44], "Cl106": [9.6, 2.75, 7.11]}}, {"charge": "0", "unpaired_electrons": 1, "carriers": "some trapped elsewhere in the film", "formation_energy_in_hse06_ev": 1.19, "formation_energy_in_r2scan_ev": 0.74, "bonds_of_the_added_Cl": "Zn at 2.44, Sn at 2.56, Zn at 2.60 Å", "atoms_with_most_spin": [{"atom": "O17", "spin": 0.64, "from_the_added_atom_angstrom": 3.9, "bonds": "Sn at 2.05, Sn at 2.06 Å"}, {"atom": "O50", "spin": 0.32, "from_the_added_atom_angstrom": 3.3, "bonds": "Sn at 2.05, Sn at 2.10, Zn at 2.11 Å"}], "other_minima": [{"uncorrected_energy_over_this_in_hse06_ev": 0.58, "unpaired_electrons": 1, "carriers": "on or beside the defect"}], "unpaired_electrons_tried_in_either_method": [1], "starts": {"HSE06": 3, "r²SCAN": 30}, "largest_force_ev_per_angstrom": 0.019, "relaxed_positions_of_atoms_that_moved_over_0.15_angstrom": {"O8": [1.05, 10.08, 6.39], "O12": [10.42, 9.4, 0.14], "O17": [10.1, 9.04, 8.25], "O19": [7.86, 8.35, 10.67], "O23": [4.0, 0.33, 8.9], "O25": [3.92, 0.01, 6.07], "O26": [9.77, 0.72, 9.52], "O46": [1.5, 1.38, 8.08], "O48": [5.86, 8.47, 6.99], "O50": [8.07, -1.19, 8.07], "O51": [5.36, 9.08, 9.71], "O57": [9.75, 8.24, 5.47], "Sn70": [8.93, 9.76, 9.79], "Sn76": [10.88, 0.01, 8.0], "Sn83": [2.8, 10.27, 7.42], "Zn88": [8.12, 1.67, 9.02], "Zn96": [7.06, 0.98, 6.07], "Zn98": [5.22, 9.49, 5.44], "Zn100": [0.73, 10.49, 1.18], "Zn105": [6.13, 10.28, 8.45], "Cl106": [9.33, 1.59, 6.72]}}, {"charge": "−1", "unpaired_electrons": 0, "lowest_of_the_charges_tried_at_fermi_levels": "above 1.92 eV", "formation_energy_in_hse06_ev": 2.69, "formation_energy_in_r2scan_ev": 1.43, "correction_included_in_hse06_ev": -0.06, "bonds_of_the_added_Cl": "Zn at 2.47, Zn at 2.54, Sn at 2.61 Å", "unpaired_electrons_tried_in_either_method": [0], "starts": {"HSE06": 1, "r²SCAN": 19}, "largest_force_ev_per_angstrom": 0.011, "relaxed_positions_of_atoms_that_moved_over_0.15_angstrom": {"O8": [1.09, 10.06, 6.4], "O12": [10.32, 9.43, 0.11], "O17": [10.19, 8.99, 8.3], "O19": [7.81, 8.32, 10.67], "O22": [1.69, 9.98, 9.14], "O23": [4.05, 0.4, 8.9], "O25": [3.97, 0.02, 6.09], "O26": [9.74, 0.67, 9.51], "O33": [6.57, 1.29, 7.91], "O46": [1.51, 1.33, 8.07], "O48": [5.78, 8.17, 6.83], "O50": [7.74, -1.21, 8.11], "O57": [9.73, 8.29, 5.49], "Sn66": [7.78, 8.42, 6.32], "Sn70": [8.87, 9.66, 9.63], "Sn76": [10.91, -0.1, 8.05], "Sn83": [2.84, 10.31, 7.43], "Zn87": [1.66, 8.08, 9.78], "Zn88": [8.21, 1.73, 8.96], "Zn90": [10.23, 6.56, 6.53], "Zn92": [9.24, 8.47, 1.35], "Zn96": [7.03, 0.93, 6.11], "Zn98": [5.18, 9.41, 5.46], "Zn101": [2.92, 0.35, 10.49], "Zn105": [6.09, 10.48, 8.64], "Cl106": [9.36, 1.5, 6.7]}}]}